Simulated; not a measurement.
{"formula": "AgAuCl4", "space_group": "C2/c", "property": "point defect", "of": {"defect": "Au vacancy"}, "method": {"name": "HSE06 supercell at one k-point, with the atoms held where r²SCAN+rVV10 left them after a search in PBEsol, and corrected for its size", "program": "VASP 6.6.1, with our DFT code for the band gap and the permittivities, and pydefect 0.10.1 for the correction"}, "notes": ["Charges from +1 to −3 were calculated, in a supercell of 60 atoms whose images lie 11.8 Å apart. There, at one mean-value k-point, away from Γ, VASP relaxed 30 defect structures with PBEsol, and then, with r²SCAN+rVV10, the best at each charge that the defect held. A relaxation stops, often at its first step in the second functional, once it is predicted to gain under 4 meV more in the first or 8 meV in the second, and that gain is counted. One that runs out of steps may have up to 50 meV left. The size correction (after Kumagai and Oba) uses a static permittivity of 5.8 to 8.4 by axis.", "The remaining notes are on the crystal's structure and ground state.", "r²SCAN+rVV10 puts Cu's and Ag's filled d levels too high, so such a compound's gap is typically 1 to 2 eV too narrow, and can close."], "caution": "Some of these results are doubtful; see the notes after them.", "values": {"stable_charges": null, "transition_levels": null}, "structure": {"cell": {"a": 12.405, "b": 4.024, "c": 13.041, "beta": 117.84}, "sites": [["Ag", "4e", 0, 0.4836, 0.25], ["Au", "4a", 0, 0, 0], ["Cl", "8f", 0.1206, 0.016, 0.4087], ["Cl", "8f", 0.1404, 0.3197, 0.6502]], "relaxed_in": "r²SCAN+rVV10", "starting_structure": "a measured one from the Crystallography Open Database"}, "ground_state": {"method": "r²SCAN+rVV10", "program": "our DFT code", "energy_above_hull_meV_per_atom": 0, "magnetic_order": "none"}, "notes_on_the_results": {"notes": ["VASP then ran HSE06 on five of the defect's structures and on the perfect cell, with the atoms held. Those are the states that were stable in r²SCAN or might become so, and the hybrid hasn't tested any other charge. The valence-band top is the perfect cell's highest level, moved by r²SCAN's step from its k-point to the true top, and the gap of 1.8 eV is HSE06's by our DFT code. These values leave out spin–orbit coupling, which widens the ground state's gap by 0.03 eV.", "Its levels in HSE06 aren't settled, since not every run finished soundly.", "Counting from the valence-band top, the study from r²SCAN+rVV10's energies, in the same gap, has (+1/0) at 0.39 eV; (0/−1) at 1.12 eV.", "These further numbers aren't settled. By HSE06's own states, at +1, 0, −1 and −3, (+1/0) lies 0.69 eV below the conduction-band bottom, and (0/−1) lies 0.35 eV below the conduction-band bottom."], "on_the_method": {"known_error": "This sort of defect wasn't checked systematically, but donors' levels deeper than 0.1 eV were 0.3 eV from measured ones on average, and anion vacancies' 0.5 eV."}}, "run_times": {"this_property": ["Our DFT code, r²SCAN single point, 2 runs (12 atoms): 18 s (36 k-points) and 40 s (162 k-points) on 4 vCPUs (AMD EPYC).", "Our DFT code, r²SCAN single point with band energies (12 atoms, 108 k-points, bands at 146 k-points): 13 s on 16 vCPUs (AMD EPYC).", "Our DFT code, r²SCAN single point with band energies (12 atoms, 108 k-points, bands at 5 k-points): 27 s on 4 vCPUs (AMD EPYC).", "Our DFT code, HSE06 single point with band energies (12 atoms, 64 k-points, bands at 1 k-point): 3.6 min on 16 vCPUs (Intel Xeon).", "Our DFT code, r²SCAN single point with band energies (12 atoms, 100 k-points, bands at 4 k-points): 12 s on 4 vCPUs (Intel Xeon).", "Our DFT code, r²SCAN DFPT Γ-point phonons, permittivity and Born charges with their ground state (12 atoms, 162 k-points, further k-points of its own for the field's response): 90 s on 16 vCPUs (Intel Xeon).", "pydefect, finite-size charge corrections, 35 runs: 2 to 3 s each on 4 vCPUs, summing to 75 s.", "Its runs, timed or not, include those on the perfect crystal, and the semilocal search for the defect's structures."]}}